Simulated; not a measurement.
{"what": "Modifying a surface, as before an etch: added F, on bare Ru(10-10)", "coverage": "4 F atoms in the cell, which is 4.4 per nm², or 1/2 for each (1×1) cell of the unreconstructed face", "series": "The coverage changes, through 1, 2, 4, 6, 8, 12, 16 and 24 in the cell.", "method": "Plane-wave PAW DFT in our DFT code, with a smooth cutoff centred on 570 eV, a shifted 3×4 mesh, a dipole correction, and Gaussian smearing of 0.2 eV, extrapolated to zero. Slabs and gases were relaxed in r²SCAN+rVV10. RPBE and rev-vdW-DF2 are single points on the r²SCAN+rVV10 structures and lattice, and of those only rev-vdW-DF2 has dispersion. The cell keeps the untreated lattice, so a modified layer can be strained. Energies have no zero-point, thermal or spin–orbit terms, and none is a barrier. Each slab's energy had a search for lower electronic states, spin-polarised ones included. Each gas is the lowest of a few shapes, in each functional's own lowest spin, which needn't be the measured ground state.", "starting_surface": "Ru₆₄, over 91.7 Å². The slab was cut from the bulk crystal, with 8 atomic layers. The lowest 2 are held at the bulk's places.", "search": "Basin hopping with short anneals, on the learned potentials PET-MAD-XS and PET-MAD-S (1.6), which have no spin, tried 7,043 structures, with the added atoms on the surface, in its bonds and beneath it. The lowest structures with other added elements were also tried here, first on a learned potential. The surface's own atoms could move, but none was added or lost. A structure didn't count if a molecule had come off, if two like added atoms had bonded, if one lay among the held atoms, or if it stood over 6 Å above the starting top. DFT calculated 16 of them and relaxed 3, with PET-MAD-S choosing the optimiser's steps. The lowest in this cell needn't be the real surface's form, nor one that it can reach.", "known_errors": "This kind's check against measurements passed for structures, and missed for energies and levels. In r²SCAN+rVV10, 25 bond lengths of adatoms on metals, Si and Ge were off by a mean 1.3% (0.03 Å), and the commonest site was right in all 30 layers, though for I on Ni(100) the lowest structure was a rebuilt one, and not the measured overlayer. It overbound H, O, Cl and I on metals by a mean 12% of the bond to the free atom (0.41 eV in 14 cases, against a mark of 8%), and by 28% in the four with a halogen. On those 14, rev-vdW-DF2 erred by 12% and RPBE by 5%. They take the lowest calculated coverage, which can be below the measured one. In r²SCAN+rVV10, eight changes of a work function, ionisation energy or electron affinity were off by a mean 38% (0.51 eV, against a mark of 25%), and 11 of 12 measured signs were right. The largest error was 87% (2.6 eV), for O on diamond, where the search found a rebuilt layer that the real surface needn't have. Against nine measured enthalpies of reactions among main-group gases, the bare electronic energies were off by a mean 2% (0.16 eV) in r²SCAN+rVV10, 8% in RPBE, 5% in rev-vdW-DF2 and 2% in HSE06. Against four of tungsten's fluorides, which also lack spin–orbit coupling, r²SCAN+rVV10 overbound by a mean 7% (0.9 eV). Removal energies haven't been checked against measurements, and aren't etch rates. They can jump by several eV between coverages, with how well the hole heals. Of about 1,600 whose remaining atoms another calculation also reached, a fifth were over 10% lower with the rest in its lowest known form. RPBE's removal energies can be far below the others'. In one test each on Si, TiN and HfO₂, relaxing the slabs in RPBE at its own volume raised them by 1, 5 and 19% (up to 0.65 eV), which closed under a fifth of that difference. A second search, twice as hard and from another seed, ended over 0.05 eV a cell above or below the first in 3 of 78 plain overlayers, and in 33 of 76 rebuilt layers. Those 33 differed by a median 3% of the mean reaction energy (0.04 eV), and four by over 10%. On the same structures and one k-point, VASP differed from our DFT code by a mean 0.7% in both 173 reaction energies (0.01 eV) and 100 removal energies (0.03 eV).", "doubts": ["Some of these results are doubtful; see the notes after them."], "lowest_structure_in_r²SCAN+rVV10": "The added atoms lie on the surface, and break none of its back bonds.", "reaction_energies_eV (negative is downhill)": [{"reaction": "1/2 F₂(g) → F(surface)", "mean_from_the_starting_surface": {"r²SCAN+rVV10": -3.57, "RPBE": -3.06, "rev-vdW-DF2": -3.36}, "methods_on_its_sign": "they agree", "mean_from_2_to_4_in_the_cell": {"r²SCAN+rVV10": -3.56, "RPBE": -3.04, "rev-vdW-DF2": -3.35}}, {"reaction": "F(g) → F(surface)", "mean_from_the_starting_surface": {"r²SCAN+rVV10": -4.43, "RPBE": -4.04, "rev-vdW-DF2": -4.53}, "methods_on_its_sign": "they agree"}, {"reaction": "HF(g) → F(surface) + 1/2 H₂(g)", "mean_from_the_starting_surface": {"r²SCAN+rVV10": -0.75, "RPBE": -0.36, "rev-vdW-DF2": -0.64}, "methods_on_its_sign": "they agree"}], "taking_off_an_atom": {"about": "The energy to take one atom of the surface into the gas, alone or with ligands from within 5 Å. PET-MAD-S ranked up to 12 unlike atoms that have enough within that reach, mostly with only their own and the nearest others, and DFT relaxed what the easiest of those left behind. That had no further search, so each value is an upper bound on its reaction's energy in this cell. A lone atom was taken from a modified site. Bonds and moves are net changes, since a like atom can drop into the hole. Only these products were tried.", "from_this_surface": [{"leaves_as": "Ru(g)", "its_unpaired_electrons_in_r²SCAN+rVV10": 4, "energy_eV": {"r²SCAN+rVV10": 7.84, "RPBE": 6.72, "rev-vdW-DF2": 8.13}, "methods_on_the_sign": "they agree", "bonds_cut": {"Ru–Ru": 8, "Ru–F": 1}, "atoms_tried": 1, "largest_move_of_the_rest_Å": 0.7, "doubts": ["Some of these results are doubtful; see the notes after them."], "notes_on_the_results": {"doubts": ["It's magnetic in r²SCAN+rVV10 (13.4 μB over all atoms) but hardly or not at all in RPBE, so that may be r²SCAN's known excess of magnetism.", "In r²SCAN+rVV10 the program warned of: unconfirmed state.", "In RPBE the program warned of: unconfirmed state.", "In rev-vdW-DF2 the program warned of: unconfirmed state."]}}], "from_the_starting_surface": [{"leaves_as": "Ru(g)", "its_unpaired_electrons_in_r²SCAN+rVV10": 4, "energy_eV": {"r²SCAN+rVV10": 7.91, "RPBE": 6.92, "rev-vdW-DF2": 8.22}, "methods_on_the_sign": "they agree", "bonds_cut": {"Ru–Ru": 8}, "atoms_tried": 3, "largest_move_of_the_rest_Å": 0.07, "doubts": ["Some of these results are doubtful; see the notes after them."], "notes_on_the_results": {"doubts": ["It's magnetic in r²SCAN+rVV10 (13.0 μB over all atoms) but hardly or not at all in RPBE, so that may be r²SCAN's known excess of magnetism.", "In r²SCAN+rVV10 the program warned of: unconfirmed state.", "In RPBE the program warned of: unconfirmed state.", "In rev-vdW-DF2 the program warned of: unconfirmed state."]}}]}, "the_modified_layer": {"about": "All in r²SCAN+rVV10, as means over each group. For the surface's own atoms, two numbers are the values before and after the modification. Bonds are judged by distance. A back bond joins two of the starting surface's atoms, other than H and terminal groups, and counts as broken once it's 25% longer or another atom has gone into it. ICOHP (more negative for a stronger covalent bond, and not a bond energy) and the bond order ICOBI come from our DFT code's own, still provisional projection, and compare only between bonds of the same elements. Bader's charges are left out where their basins are in doubt. Löwdin's depend on the projection, and show only trends.", "added_atoms": [{"atoms": "4 F, bonded to 2 Ru", "height_over_those_Å": 1.64, "Bader_charge_e": -0.64, "Löwdin_charge_e": -0.51, "F–Ru": {"length_Å": 2.096, "ICOHP_eV": -2.21, "ICOBI": 0.26}}], "lowest_and_highest_added_atom_over_the_starting_top_Å": [1.69, 1.69], "mean_distance_to_the_nearest_like_added_atom_Å": {"F": 5.03}, "the_surface's_atoms": [{"atoms": "8 Ru, bonded to 1 F of the added atoms", "rise_Å": 0.05, "Bader_charge_e": [-0.04, 0.23], "change_of_Löwdin_charge_e": 0.21, "size_of_the_Hirshfeld_moment_μB": [0.75, 0.5], "back_bonds_an_atom": {"before": 8.0, "kept": 8.0}, "kept_back_bonds": {"to": "Ru", "length_Å": [2.627, 2.647], "ICOHP_eV": [-1.64, -1.54], "ICOBI": [0.386, 0.366]}}], "broken_back_bonds_in_the_cell": 0, "the_cell's_net_and_summed_absolute_moments_μB": {"before": [-0.0, 13.8], "after": [0.0, 12.5], "note": "6.9 of that last sum lies on the held atoms at the slab's back, and not in the modified layer."}}, "levels_eV": {"work_function_before_and_after": {"r²SCAN+rVV10": [4.86, 6.07], "RPBE": [4.57, 5.75], "rev-vdW-DF2": [5.01, 6.14]}, "its_change": {"r²SCAN+rVV10": 1.21, "RPBE": 1.18, "rev-vdW-DF2": 1.13}}, "other_structures": {"others_that_r²SCAN+rVV10_relaxed_to_within_0.01_to_0.2_eV_a_cell": 2}, "structure": {"about": "Relaxed in r²SCAN+rVV10, in Cartesian Å, and without its 32 deepest atoms.", "cell": [[10.788, 0.0, 0.0], [0.0, 8.504, 0.0], [0.0, 0.0, 27.0]], "added": ["F 1.35 7.44 11.33", "F 6.74 7.44 11.33", "F 4.05 3.19 11.33", "F 9.44 3.19 11.33"], "others": ["Ru 2.65 7.44 9.69", "Ru 5.44 7.44 9.69", "Ru 8.04 7.44 9.69", "Ru 0.05 7.44 9.69", "Ru 5.35 3.19 9.68", "Ru 2.75 3.19 9.68", "Ru 10.74 3.19 9.68", "Ru 8.14 3.19 9.68", "Ru 9.44 1.00 8.94", "Ru 9.44 5.37 8.94", "Ru 4.05 1.00 8.93", "Ru 4.05 5.38 8.93", "Ru 6.74 5.26 8.93", "Ru 1.35 5.26 8.93", "Ru 6.74 1.12 8.93", "Ru 1.35 1.12 8.93", "Ru 4.05 3.19 7.44", "Ru 6.74 7.44 7.44", "Ru 1.35 7.44 7.44", "Ru 9.44 3.19 7.44", "Ru 6.74 3.19 7.41", "Ru 1.35 3.19 7.41", "Ru 9.44 7.44 7.41", "Ru 4.05 7.44 7.41", "Ru 5.39 1.06 6.65", "Ru 2.70 1.06 6.65", "Ru 5.39 5.31 6.65", "Ru 2.70 5.31 6.65", "Ru 8.09 1.06 6.65", "Ru 0.00 1.06 6.65", "Ru 8.09 5.31 6.65", "Ru 0.00 5.31 6.65"]}, "notes_on_the_results": {"doubts": ["It's magnetic in r²SCAN+rVV10 (12.5 μB over all atoms) but hardly or not at all in RPBE, so that may be r²SCAN's known excess of magnetism.", "In r²SCAN+rVV10 the program warned of: unconfirmed state.", "In RPBE the program warned of: unconfirmed state.", "In rev-vdW-DF2 the program warned of: unconfirmed state.", "Of the starting surface: It's magnetic in r²SCAN+rVV10 (13.8 μB over all atoms) but hardly or not at all in RPBE, so that may be r²SCAN's known excess of magnetism."]}, "run_times": ["r²SCAN+rVV10 relaxation of the starting surface in our DFT code, with other functionals' single points (64 atoms): 5,924 s on 16 vCPUs (AMD EPYC).", "r²SCAN+rVV10 relaxations of a gas in our DFT code, with other functionals' single points, 5 runs (1 to 2 atoms): 29 to 1,851 s each on 8 vCPUs (AMD EPYC).", "relaxations with the treatment undone, on the learned potential PET-MAD-S (1.6): 19 s on 32 vCPUs (AMD EPYC).", "r²SCAN+rVV10 relaxations of the surfaces that products leave behind, in our DFT code, with other functionals' single points, 2 runs (63 to 67 atoms): 2,002 to 2,347 s each on 32 vCPUs (AMD EPYC).", "basin hopping on the learned potentials PET-MAD-XS and PET-MAD-S (1.6), 2 runs (68 atoms): 633 to 820 s each on 16 vCPUs (AMD EPYC).", "r²SCAN+rVV10 relaxations of a coverage's candidates in our DFT code, with other functionals' single points (68 atoms): 6,150 s on 32 vCPUs (AMD EPYC).", "relaxations with a learned potential, and not DFT (68 atoms): 1 s on one shared H100."]}